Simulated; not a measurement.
{"formula": "Cd3(BO3)2", "space_group": "Pnnm", "property": "surface energy and band edges", "of": {"face": "(0 1 1)", "termination": "O, with CdO at 0.17 Å beneath it as cut"}, "method": {"name": "r²SCAN on a slab, with HSE06 for the band edges that are marked so", "program": "dft", "known_error": "In our tests on ten faces, ionisation energies were on average 0.4 eV off in HSE06 and 0.8 in r²SCAN, and up to 1.1 and 1.7 too low (MgO), and seven faces' affinities 0.3 and 0.4 eV off on average, and up to 0.9 and 1.2; the surface energy is untested."}, "notes": ["The cut breaks 15.4 Cd–O (2.34 to 2.36 Å) bonds per nm², for the two new faces together.", "The slab is bare and stoichiometric. A learned potential (PET-OMat) chose its cut and starting positions, from which r²SCAN relaxed it, with its middle held. A reconstruction may have been missed.", "The remaining notes are on the crystal's structure and ground state.", "The gap of an oxide of Zn, Cd, In or tetravalent Sn in r²SCAN is often half the real one."], "values": {"surface_energy_J_per_m2": 0.65, "ionisation_energy_eV": 5.79, "electron_affinity_eV": 3.68, "ionisation_energy_hse06_eV": 6.52, "electron_affinity_hse06_eV": 3.28, "gap_at_face_eV": 2.11, "tensile_surface_stress_averaged_over_directions_N_per_m": 0.4, "outer_atoms_move_out_from_slab_middle_A": {"O": -0.19}}, "structure": {"cell": {"a": 4.789, "b": 5.994, "c": 9.033}, "sites": [["Cd", "2a", 0, 0, 0], ["Cd", "4f", 0, 0.5, 0.1886], ["B", "4g", 0.4655, 0.2594, 0], ["O", "4g", 0.2576, 0.6803, 0], ["O", "8h", 0.1793, 0.7179, 0.3692]], "relaxed_in": "r²SCAN", "starting_structure": "a measured one from the Crystallography Open Database", "slab": {"atoms": 110, "thickness_A": 25.0, "surface_cell": {"a": 4.79, "b": 10.84, "gamma": 90.0}}}, "ground_state": {"method": "r²SCAN", "program": "dft", "energy_above_hull_meV_per_atom": 0, "magnetic_order": "none"}, "run_times": {"this_property": ["The learned potential PET-OMat, first guess at the structure, which DFT may not use (22 atoms): 13 s on 4 vCPUs (AMD EPYC).", "The learned potential PET-OMat, screening and relaxations of candidate slabs, 3 runs (at most 128 atoms): from 86 s (1 face) to 10 min (13 faces) on 16 vCPUs (AMD EPYC), summing to 17 min.", "r²SCAN relaxation in a fixed cell, 6 runs (cell with vacuum): from 20 s (44 atoms, 12 k-points, 6 steps) to 58 s (110 atoms, 8 k-points, 5 steps) on 16 vCPUs (AMD EPYC), summing to 3.5 min.", "r²SCAN single point, 7 runs (cell with vacuum): from 12 s (44 atoms, 20 k-points) to 55 s (110 atoms, 10 k-points) on 16 vCPUs, summing to 3.3 min.", "r²SCAN single point, 5 runs: from 15 s (22 atoms, 50 k-points) to 81 s (44 atoms, 8 k-points, cell with vacuum) on 4 vCPUs (Intel Xeon), summing to 3.3 min.", "r²SCAN single point with band energies, 3 runs (cell with vacuum): from 47 s (66 atoms, 20 k-points, bands at 28 k-points) to 78 s (110 atoms, 10 k-points, bands at 18 k-points) on 16 vCPUs (AMD EPYC), summing to 3.2 min.", "r²SCAN single point with band energies, 2 runs (22 atoms, bands at 1 k-point): 10 s (32 k-points) and 15 s (54 k-points) on 4 vCPUs.", "HSE06 single point, 4 runs: from 21 s (22 atoms, 54 k-points) to 99 s (44 atoms, 8 k-points, cell with vacuum) on 16 vCPUs, summing to 4.6 min.", "Together these used 8.7 vCPU-hours.", "These runs were for 3 cuts of its faces together."]}}